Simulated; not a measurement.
{"material": "amorphous Ti₀.₉Al₀.₁O₁.₆₇N₀.₁₉ on GaN", "family": "amorphous insulators on GaN and silicon carbide", "design": {"channel": "GaN", "host": "Ti", "guest": "Al", "share": 0.1, "nitrogen": 0.1}, "what": "one periodic stack of amorphous Ti₀.₉Al₀.₁O₁.₆₇N₀.₁₉ and GaN(0001), with two interfaces", "formula": "Al4Ga120Ti36H18N128O75", "method": "Quenched from the melt with the learned potential PET-MAD, and partly relaxed in r²SCAN with the channel's inner planes held. The barriers use this stack's line-up, HSE06 edges for the channel, and dielectric-dependent PBE0 edges for the vibrating glass. The channel is two mirrored halves, whose backs are capped with hydrogen and face each other across a gap.", "check_against_measurements": {"summary": "Barriers for holes were compared with 18 photoemission values from three groups, mostly of simple oxides on GaN. A change of insulator within one group's values was 0.63 eV off, against 1.03 eV for predicting no change, but among the metal oxides alone it was hardly better than predicting no change. Barriers for electrons failed the same check (1.6 eV off, no better than no change), and oxynitrides, the interface's own dipole and the other properties are unchecked.", "properties": {"barrier for holes": {"bar": "missed, with an error in a change of 0.63 eV, where 0.5 was allowed and predicting no change gives 1.03", "least_change_taken_as_resolved": "0.65 eV"}}, "failed": {"barrier for electrons": "an error in a change of 1.63 eV, against a bar of 0.50 and 1.60 for predicting no change"}}, "known_limit": "Against 12 measured cases on GaN and SiC, ten of this method's conduction edges were within about 0.8 eV, as often high as low. MgO's was about 3 eV too low, and that of an oxide of Al and Ti 1.5 eV too high. So a change in the barrier for electrons between insulators was no better than predicting none.", "caveats": ["By our own rule, a cell is partly crystallised if its cations' strongest Bragg peak is over half a perfect crystal's. Glassy ones have 0.15 to 0.4 of it, and some lie between.", "The hybrid's gaps of these glasses can miss those of real films by about 2 eV either way. Silica's is 9.9 eV against a measured 8.9 (Afanas'ev and Stesmans, 2000), and MgO's barriers on GaN are 2.3 eV for holes and 0.1 for electrons, against a measured 1.2 and 2.8 (Supardan and colleagues, 2019)."], "why_null": "On GaN, this method put the conduction edge about 3 eV too low for MgO, and 1.5 eV too high for an oxide of Al and Ti, so it gives no barrier for electrons for insulators like those.", "against_photoemission": "This very pair wasn't compared. In the check's TiO₂ on GaN, the insulator's conduction edge over the channel's valence edge is 0.53 eV above one group's measured value, and the barrier for holes is 0.34 eV above one group's measured value. Nitrogen moves the valence edge, and this design may miss by another amount.", "quench_ps": 14.4, "partly_crystallised": false, "strongest_bragg_peak_of_the_cations": 0.227, "barriers_ev": {"electrons": null, "holes": 0.256}, "r2scan_gap_at_one_k_point_ev": 2.049, "largest_force_left_ev_angstrom": 0.105, "structure_from_learned_potential": {"lattice_angstrom": [[9.567, 5.524, 0.0], [-9.567, 5.524, 0.0], [0.0, 0.0, 45.866]], "sites_fractional": [["Ga", 0.9949, 0.4981, 0.6098], ["Ga", 0.1665, 0.8287, 0.6109], ["Ga", 1.0, 0.0023, 0.6092], ["Ga", 0.1582, 0.3303, 0.6098], ["Ga", 0.338, 0.6698, 0.6123], ["Ga", 0.3308, 0.1734, 0.6118], ["Ga", 0.5001, 0.5065, 0.6117], ["Ga", 0.6644, 0.8361, 0.6136], ["Ga", 0.5007, 0.0029, 0.6105], ["Ga", 0.6583, 0.3334, 0.6097], ["Ga", 0.8311, 0.6704, 0.6117], ["Ga", 0.829, 0.1747, 0.6135], ["N", 0.1677, 0.6646, 0.5976], ["N", 0.3309, 0.0028, 0.5996], ["N", 0.1654, 0.1685, 0.5961], ["N", 0.3293, 0.4992, 0.5987], ["N", 0.4994, 0.8345, 0.5973], ["N", 0.4937, 0.3381, 0.5965], ["N", 0.6643, 0.6717, 0.5977], ["N", 0.8305, 0.0049, 0.6], ["N", 0.665, 0.1694, 0.5967], ["N", 0.8295, 0.5018, 0.5977], ["N", 0.0031, 0.8349, 0.5969], ["N", 0.9933, 0.3325, 0.5963], ["Ga", 0.1674, 0.6664, 0.5549], ["Ga", 0.333, 0.0007, 0.5556], ["Ga", 0.1671, 0.167, 0.5543], ["Ga", 0.3332, 0.5, 0.5554], ["Ga", 0.5001, 0.833, 0.5551], ["Ga", 0.4989, 0.3341, 0.5546], ["Ga", 0.6664, 0.6675, 0.5553], ["Ga", 0.8321, 0.0007, 0.5559], ["Ga", 0.6673, 0.1671, 0.5547], ["Ga", 0.8328, 0.5005, 0.555], ["Ga", 0.0004, 0.833, 0.5548], ["Ga", 0.9985, 0.3325, 0.5544], ["N", 0.0, 0.5, 0.5411], ["N", 0.1667, 0.8333, 0.5411], ["N", 0.0, 0.0, 0.5411], ["N", 0.1667, 0.3333, 0.5411], ["N", 0.3333, 0.6667, 0.5411], ["N", 0.3333, 0.1667, 0.5411], ["N", 0.5, 0.5, 0.5411], ["N", 0.6667, 0.8333, 0.5411], ["N", 0.5, 0.0, 0.5411], ["N", 0.6667, 0.3333, 0.5411], ["N", 0.8333, 0.6667, 0.5411], ["N", 0.8333, 0.1667, 0.5411], ["Ga", 0.0, 0.5, 0.4985], ["Ga", 0.1667, 0.8333, 0.4985], ["Ga", 0.0, 0.0, 0.4985], ["Ga", 0.1667, 0.3333, 0.4985], ["Ga", 0.3333, 0.6667, 0.4985], ["Ga", 0.3333, 0.1667, 0.4985], ["Ga", 0.5, 0.5, 0.4985], ["Ga", 0.6667, 0.8333, 0.4985], ["Ga", 0.5, 0.0, 0.4985], ["Ga", 0.6667, 0.3333, 0.4985], ["Ga", 0.8333, 0.6667, 0.4985], ["Ga", 0.8333, 0.1667, 0.4985], ["N", 0.1667, 0.6667, 0.4845], ["N", 0.3333, 1.0, 0.4845], ["N", 0.1667, 0.1667, 0.4845], ["N", 0.3333, 0.5, 0.4845], ["N", 0.5, 0.8333, 0.4845], ["N", 0.5, 0.3333, 0.4845], ["N", 0.6667, 0.6667, 0.4845], ["N", 0.8333, 1.0, 0.4845], ["N", 0.6667, 0.1667, 0.4845], ["N", 0.8333, 0.5, 0.4845], ["N", 0.0, 0.8333, 0.4845], ["N", 1.0, 0.3333, 0.4845], ["Ga", 0.1667, 0.6667, 0.4418], ["Ga", 0.3333, 1.0, 0.4418], ["Ga", 0.1667, 0.1667, 0.4418], ["Ga", 0.3333, 0.5, 0.4418], ["Ga", 0.5, 0.8333, 0.4418], ["Ga", 0.5, 0.3333, 0.4418], ["Ga", 0.6667, 0.6667, 0.4418], ["Ga", 0.8333, 1.0, 0.4418], ["Ga", 0.6667, 0.1667, 0.4418], ["Ga", 0.8333, 0.5, 0.4418], ["Ga", 0.0, 0.8333, 0.4418], ["Ga", 1.0, 0.3333, 0.4418], ["N", 0.0, 0.5, 0.4279], ["N", 0.1667, 0.8333, 0.4279], ["N", 0.0, 0.0, 0.4279], ["N", 0.1667, 0.3333, 0.4279], ["N", 0.3333, 0.6667, 0.4279], ["N", 0.3333, 0.1667, 0.4279], ["N", 0.5, 0.5, 0.4279], ["N", 0.6667, 0.8333, 0.4279], ["N", 0.5, 0.0, 0.4279], ["N", 0.6667, 0.3333, 0.4279], ["N", 0.8333, 0.6667, 0.4279], ["N", 0.8333, 0.1667, 0.4279], ["Ga", 0.0, 0.5, 0.3852], ["Ga", 0.1667, 0.8333, 0.3852], ["Ga", 0.0, 0.0, 0.3852], ["Ga", 0.1667, 0.3333, 0.3852], ["Ga", 0.3333, 0.6667, 0.3852], ["Ga", 0.3333, 0.1667, 0.3852], ["Ga", 0.5, 0.5, 0.3852], ["Ga", 0.6667, 0.8333, 0.3852], ["Ga", 0.5, 0.0, 0.3852], ["Ga", 0.6667, 0.3333, 0.3852], ["Ga", 0.8333, 0.6667, 0.3852], ["Ga", 0.8333, 0.1667, 0.3852], ["N", 0.1667, 0.6667, 0.3713], ["N", 0.3333, 1.0, 0.3713], ["N", 0.1667, 0.1667, 0.3713], ["N", 0.3333, 0.5, 0.3713], ["N", 0.5, 0.8333, 0.3713], ["N", 0.5, 0.3333, 0.3713], ["N", 0.6667, 0.6667, 0.3713], ["N", 0.8333, 1.0, 0.3713], ["N", 0.6667, 0.1667, 0.3713], ["N", 0.8333, 0.5, 0.3713], ["N", 0.0, 0.8333, 0.3713], ["N", 1.0, 0.3333, 0.3713], ["H", 0.3333, 1.0, 0.349], ["H", 0.1667, 0.1667, 0.349], ["H", 0.3333, 0.5, 0.349], ["H", 0.5, 0.8333, 0.349], ["H", 0.6667, 0.6667, 0.349], ["H", 0.6667, 0.1667, 0.349], ["H", 0.8333, 0.5, 0.349], ["H", 0.0, 0.8333, 0.349], ["H", 1.0, 0.3333, 0.349], ["Ga", 0.9987, 0.5017, 0.0012], ["Ga", 0.1673, 0.8302, 0.9988], ["Ga", 0.997, 0.0005, 0.0018], ["Ga", 0.1683, 0.3342, 0.0003], ["Ga", 0.3293, 0.6631, 0.0006], ["Ga", 0.3281, 0.1633, 0.0024], ["Ga", 0.4993, 0.5038, 0.9991], ["Ga", 0.6662, 0.8317, 0.0008], ["Ga", 0.4973, 0.0022, 0.9997], ["Ga", 0.667, 0.3331, 0.0008], ["Ga", 0.8286, 0.6627, 0.0007], ["Ga", 0.8278, 0.1638, 0.0002], ["N", 0.1651, 0.6654, 0.0152], ["N", 0.3306, 0.9972, 0.015], ["N", 0.1629, 0.1668, 0.0156], ["N", 0.3333, 0.4994, 0.0148], ["N", 0.4981, 0.8335, 0.0124], ["N", 0.4987, 0.3347, 0.0125], ["N", 0.6648, 0.6661, 0.0149], ["N", 0.8296, 0.9993, 0.0151], ["N", 0.6637, 0.1658, 0.0148], ["N", 0.8317, 0.4989, 0.0151], ["N", 0.9988, 0.8315, 0.0126], ["N", 0.9978, 0.3317, 0.0125], ["Ga", 0.1667, 0.6669, 0.0569], ["Ga", 0.333, 0.999, 0.0568], ["Ga", 0.1662, 0.167, 0.0573], ["Ga", 0.3337, 0.4999, 0.0568], ["Ga", 0.4998, 0.8336, 0.056], ["Ga", 0.5002, 0.3342, 0.0561], ["Ga", 0.6663, 0.6664, 0.0569], ["Ga", 0.8328, 1.0, 0.057], ["Ga", 0.6662, 0.1664, 0.0568], ["Ga", 0.8333, 0.4999, 0.0571], ["Ga", 0.0005, 0.8329, 0.056], ["Ga", 0.9999, 0.333, 0.0561], ["N", 0.0, 0.5, 0.0706], ["N", 0.1667, 0.8333, 0.0706], ["N", 0.0, 0.0, 0.0706], ["N", 0.1667, 0.3333, 0.0706], ["N", 0.3333, 0.6667, 0.0706], ["N", 0.3333, 0.1667, 0.0706], ["N", 0.5, 0.5, 0.0706], ["N", 0.6667, 0.8333, 0.0706], ["N", 0.5, 0.0, 0.0706], ["N", 0.6667, 0.3333, 0.0706], ["N", 0.8333, 0.6667, 0.0706], ["N", 0.8333, 0.1667, 0.0706], ["Ga", 0.0, 0.5, 0.1132], ["Ga", 0.1667, 0.8333, 0.1132], ["Ga", 0.0, 0.0, 0.1132], ["Ga", 0.1667, 0.3333, 0.1132], ["Ga", 0.3333, 0.6667, 0.1132], ["Ga", 0.3333, 0.1667, 0.1132], ["Ga", 0.5, 0.5, 0.1132], ["Ga", 0.6667, 0.8333, 0.1132], ["Ga", 0.5, 0.0, 0.1132], ["Ga", 0.6667, 0.3333, 0.1132], ["Ga", 0.8333, 0.6667, 0.1132], ["Ga", 0.8333, 0.1667, 0.1132], ["N", 0.1667, 0.6667, 0.1272], ["N", 0.3333, 1.0, 0.1272], ["N", 0.1667, 0.1667, 0.1272], ["N", 0.3333, 0.5, 0.1272], ["N", 0.5, 0.8333, 0.1272], ["N", 0.5, 0.3333, 0.1272], ["N", 0.6667, 0.6667, 0.1272], ["N", 0.8333, 1.0, 0.1272], ["N", 0.6667, 0.1667, 0.1272], ["N", 0.8333, 0.5, 0.1272], ["N", 0.0, 0.8333, 0.1272], ["N", 1.0, 0.3333, 0.1272], ["Ga", 0.1667, 0.6667, 0.1699], ["Ga", 0.3333, 1.0, 0.1699], ["Ga", 0.1667, 0.1667, 0.1699], ["Ga", 0.3333, 0.5, 0.1699], ["Ga", 0.5, 0.8333, 0.1699], ["Ga", 0.5, 0.3333, 0.1699], ["Ga", 0.6667, 0.6667, 0.1699], ["Ga", 0.8333, 1.0, 0.1699], ["Ga", 0.6667, 0.1667, 0.1699], ["Ga", 0.8333, 0.5, 0.1699], ["Ga", 0.0, 0.8333, 0.1699], ["Ga", 1.0, 0.3333, 0.1699], ["N", 0.0, 0.5, 0.1838], ["N", 0.1667, 0.8333, 0.1838], ["N", 0.0, 0.0, 0.1838], ["N", 0.1667, 0.3333, 0.1838], ["N", 0.3333, 0.6667, 0.1838], ["N", 0.3333, 0.1667, 0.1838], ["N", 0.5, 0.5, 0.1838], ["N", 0.6667, 0.8333, 0.1838], ["N", 0.5, 0.0, 0.1838], ["N", 0.6667, 0.3333, 0.1838], ["N", 0.8333, 0.6667, 0.1838], ["N", 0.8333, 0.1667, 0.1838], ["Ga", 0.0, 0.5, 0.2265], ["Ga", 0.1667, 0.8333, 0.2265], ["Ga", 0.0, 0.0, 0.2265], ["Ga", 0.1667, 0.3333, 0.2265], ["Ga", 0.3333, 0.6667, 0.2265], ["Ga", 0.3333, 0.1667, 0.2265], ["Ga", 0.5, 0.5, 0.2265], ["Ga", 0.6667, 0.8333, 0.2265], ["Ga", 0.5, 0.0, 0.2265], ["Ga", 0.6667, 0.3333, 0.2265], ["Ga", 0.8333, 0.6667, 0.2265], ["Ga", 0.8333, 0.1667, 0.2265], ["N", 0.1667, 0.6667, 0.2405], ["N", 0.3333, 1.0, 0.2405], ["N", 0.1667, 0.1667, 0.2405], ["N", 0.3333, 0.5, 0.2405], ["N", 0.5, 0.8333, 0.2405], ["N", 0.5, 0.3333, 0.2405], ["N", 0.6667, 0.6667, 0.2405], ["N", 0.8333, 1.0, 0.2405], ["N", 0.6667, 0.1667, 0.2405], ["N", 0.8333, 0.5, 0.2405], ["N", 0.0, 0.8333, 0.2405], ["N", 1.0, 0.3333, 0.2405], ["H", 0.3333, 1.0, 0.2627], ["H", 0.1667, 0.1667, 0.2627], ["H", 0.3333, 0.5, 0.2627], ["H", 0.5, 0.8333, 0.2627], ["H", 0.6667, 0.6667, 0.2627], ["H", 0.6667, 0.1667, 0.2627], ["H", 0.8333, 0.5, 0.2627], ["H", 0.0, 0.8333, 0.2627], ["H", 1.0, 0.3333, 0.2627], ["N", 0.6723, 0.4534, 0.6966], ["Ti", 0.0258, 0.8406, 0.6673], ["N", 0.1975, 0.8191, 0.9583], ["O", 0.2615, 0.8119, 0.8422], ["O", 0.53, 0.0046, 0.6495], ["O", 0.8109, 0.0502, 0.6996], ["N", 0.306, 0.0897, 0.862], ["O", 0.1432, 0.5107, 0.6938], ["O", 0.0993, 0.2823, 0.648], ["O", 0.4025, 0.569, 0.7084], ["O", 0.5131, 0.5366, 0.8235], ["O", 0.1252, 0.2188, 0.8553], ["O", 0.6769, 0.7094, 0.7034], ["Ti", 0.8185, 0.9987, 0.9386], ["O", 0.5249, 0.7896, 0.8647], ["Ti", 0.3541, 0.9494, 0.8685], ["O", 0.9868, 0.3219, 0.8769], ["Ti", 0.2346, 0.4435, 0.7209], ["Ti", 0.8575, 0.7624, 0.8798], ["O", 0.1474, 0.7716, 0.7334], ["O", 0.5052, 0.5446, 0.9592], ["O", 0.2034, 0.0519, 0.9159], ["O", 0.7893, 0.8407, 0.9126], ["O", 0.0809, 0.8851, 0.8229], ["Ti", 0.0077, 0.3315, 0.6758], ["Ti", 0.5881, 0.2631, 0.8519], ["Ti", 0.1563, 0.1488, 0.6753], ["O", 0.2819, 0.1243, 0.9638], ["O", 0.5098, 0.5264, 0.6536], ["O", 0.7805, 0.3403, 0.9121], ["O", 0.5972, 0.5599, 0.756], ["Ti", 0.8398, 0.5045, 0.9354], ["Ti", 0.1423, 0.4096, 0.8494], ["O", 0.3194, 0.5077, 0.8595], ["O", 0.0024, 0.5826, 0.9105], ["Al", 0.1713, 0.6334, 0.6653], ["O", 0.1806, 0.5358, 0.7511], ["O", 0.5223, 0.8599, 0.7034], ["Ti", 0.4978, 0.3687, 0.6707], ["O", 0.1529, 0.7825, 0.6531], ["Ti", 0.6714, 0.6671, 0.9343], ["O", 0.663, 0.8454, 0.7522], ["Ti", 0.866, 0.5492, 0.7737], ["O", 0.6888, 0.0383, 0.9127], ["Ti", 0.6428, 0.0245, 0.6781], ["O", 0.0731, 0.5396, 0.8483], ["O", 0.4948, 0.0391, 0.9599], ["Ti", 0.9652, 0.1254, 0.876], ["Ti", 0.5672, 0.4561, 0.7987], ["O", 0.5465, 0.2967, 0.8172], ["Ti", 0.1569, 0.1581, 0.9401], ["O", 0.5116, 0.5982, 0.9069], ["Ti", 0.5557, 0.4046, 0.7341], ["O", 0.9435, 0.7375, 0.7006], ["O", 0.4461, 0.3051, 0.7679], ["Ti", 0.0606, 0.8866, 0.7306], ["O", 0.8164, 0.2105, 0.6549], ["O", 0.3881, 0.8243, 0.7639], ["O", 0.9864, 0.0323, 0.9623], ["O", 0.7863, 0.1302, 0.9604], ["Al", 0.7327, 0.7342, 0.7426], ["O", 0.776, 0.3778, 0.8542], ["O", 0.4051, 0.3178, 0.7075], ["O", 0.0145, 0.4889, 0.6502], ["Ti", 0.8226, 0.0237, 0.7371], ["Ti", 0.932, 0.4591, 0.8759], ["O", 0.638, 0.8373, 0.6541], ["Ti", 0.5103, 0.6206, 0.8635], ["O", 0.3395, 0.6723, 0.6534], ["O", 0.9841, 0.1244, 0.9158], ["O", 0.312, 0.8725, 0.9062], ["O", 0.0606, 0.6602, 0.7913], ["O", 0.7027, 0.3765, 0.7504], ["Ti", 0.0803, 0.7246, 0.8319], ["O", 0.2949, 0.3158, 0.9142], ["O", 0.2037, 0.1622, 0.807], ["Ti", 0.3338, 0.4957, 0.933], ["O", 0.111, 0.269, 0.6998], ["Ti", 0.5218, 0.7097, 0.6819], ["N", 0.612, 0.3142, 0.6491], ["O", 0.7618, 0.5435, 0.803], ["N", 0.2018, 0.3209, 0.754], ["O", 0.3217, 0.2145, 0.6522], ["Ti", 0.727, 0.3245, 0.679], ["Al", 0.7719, 0.6397, 0.6853], ["Ti", 0.2538, 0.1951, 0.7699], ["O", 0.8651, 0.683, 0.7521], ["O", 0.9178, 0.4033, 0.7692], ["O", 0.7889, 0.6214, 0.9613], ["O", 0.922, 0.1943, 0.7553], ["Ti", 0.3146, 0.9848, 0.9382], ["O", 0.8029, 0.0527, 0.8554], ["Ti", 0.7892, 0.2695, 0.7423], ["O", 0.6979, 0.8319, 0.9607], ["Ti", 0.0734, 0.36, 0.7729], ["O", 0.6651, 0.0738, 0.747], ["O", 0.999, 0.5306, 0.9611], ["Ti", 0.2039, 0.7095, 0.7618], ["Ti", 0.3734, 0.2196, 0.8953], ["O", 0.9546, 0.6805, 0.8627], ["O", 0.4835, 0.1626, 0.9162], ["O", 0.9825, 0.9601, 0.8682], ["Ti", 0.1465, 0.0555, 0.8404], ["O", 0.0355, 0.0074, 0.6488], ["N", 0.8508, 0.712, 0.6506], ["Ti", 0.6532, 0.1803, 0.9348], ["O", 0.9032, 0.913, 0.7393], ["O", 0.8807, 0.3412, 0.707], ["Al", 0.5373, 0.8932, 0.7433], ["O", 0.2958, 0.6239, 0.9613], ["O", 0.1836, 0.0201, 0.7555], ["Ti", 0.1654, 0.6515, 0.9374], ["O", 0.7098, 0.6994, 0.859], ["O", 0.2017, 0.3345, 0.9604], ["O", 0.7002, 0.335, 0.9608], ["N", 0.5472, 0.0675, 0.8602], ["O", 0.7703, 0.6013, 0.9099], ["O", 0.2298, 0.5473, 0.9131], ["N", 0.1327, 0.0013, 0.6973], ["Ti", 0.6379, 0.9768, 0.8736], ["O", 0.1121, 0.3757, 0.8104], ["O", 0.6187, 0.1605, 0.6977], ["O", 0.5202, 0.3536, 0.8753]]}, "structure_after_r2scan": {"lattice_angstrom": [[9.567, 5.524, 0.0], [-9.567, 5.524, 0.0], [0.0, 0.0, 45.866]], "sites_fractional": [["Ga", 0.0001, 0.4991, 0.61], ["Ga", 0.1713, 0.829, 0.6108], ["Ga", 0.0032, 0.0021, 0.6094], ["Ga", 0.1612, 0.3295, 0.6099], ["Ga", 0.341, 0.6691, 0.6122], ["Ga", 0.3341, 0.1737, 0.6121], ["Ga", 0.5034, 0.5064, 0.612], ["Ga", 0.6668, 0.8362, 0.6138], ["Ga", 0.5053, 0.0029, 0.6115], ["Ga", 0.661, 0.3312, 0.6105], ["Ga", 0.8351, 0.6696, 0.6119], ["Ga", 0.8339, 0.1762, 0.6134], ["N", 0.1713, 0.6652, 0.5972], ["N", 0.3357, 0.0038, 0.5998], ["N", 0.1684, 0.1677, 0.5962], ["N", 0.3329, 0.4984, 0.5987], ["N", 0.5026, 0.8345, 0.5973], ["N", 0.4976, 0.3388, 0.5969], ["N", 0.668, 0.672, 0.598], ["N", 0.8337, 0.005, 0.6], ["N", 0.6683, 0.1685, 0.5968], ["N", 0.8323, 0.4997, 0.598], ["N", 0.0064, 0.8348, 0.5969], ["N", 0.9977, 0.3335, 0.5962], ["Ga", 0.1676, 0.6664, 0.5549], ["Ga", 0.3339, 0.001, 0.5558], ["Ga", 0.1674, 0.167, 0.5544], ["Ga", 0.3335, 0.4999, 0.5556], ["Ga", 0.5006, 0.8333, 0.5553], ["Ga", 0.4994, 0.3344, 0.5549], ["Ga", 0.6668, 0.6677, 0.5555], ["Ga", 0.8324, 0.0009, 0.5561], ["Ga", 0.6674, 0.1669, 0.5549], ["Ga", 0.833, 0.5, 0.5553], ["Ga", 0.0009, 0.8332, 0.5549], ["Ga", 0.999, 0.3327, 0.5545], ["N", 0.0, 0.5, 0.5411], ["N", 0.1667, 0.8333, 0.5411], ["N", 0.0, 0.0, 0.5411], ["N", 0.1667, 0.3333, 0.5411], ["N", 0.3333, 0.6667, 0.5411], ["N", 0.3333, 0.1667, 0.5411], ["N", 0.5, 0.5, 0.5411], ["N", 0.6667, 0.8333, 0.5411], ["N", 0.5, 0.0, 0.5411], ["N", 0.6667, 0.3333, 0.5411], ["N", 0.8333, 0.6667, 0.5411], ["N", 0.8333, 0.1667, 0.5411], ["Ga", 0.0, 0.5, 0.4985], ["Ga", 0.1667, 0.8333, 0.4985], ["Ga", 0.0, 0.0, 0.4985], ["Ga", 0.1667, 0.3333, 0.4985], ["Ga", 0.3333, 0.6667, 0.4985], ["Ga", 0.3333, 0.1667, 0.4985], ["Ga", 0.5, 0.5, 0.4985], ["Ga", 0.6667, 0.8333, 0.4985], ["Ga", 0.5, 0.0, 0.4985], ["Ga", 0.6667, 0.3333, 0.4985], ["Ga", 0.8333, 0.6667, 0.4985], ["Ga", 0.8333, 0.1667, 0.4985], ["N", 0.1667, 0.6667, 0.4845], ["N", 0.3333, 1.0, 0.4845], ["N", 0.1667, 0.1667, 0.4845], ["N", 0.3333, 0.5, 0.4845], ["N", 0.5, 0.8333, 0.4845], ["N", 0.5, 0.3333, 0.4845], ["N", 0.6667, 0.6667, 0.4845], ["N", 0.8333, 1.0, 0.4845], ["N", 0.6667, 0.1667, 0.4845], ["N", 0.8333, 0.5, 0.4845], ["N", 0.0, 0.8333, 0.4845], ["N", 1.0, 0.3333, 0.4845], ["Ga", 0.1667, 0.6667, 0.4418], ["Ga", 0.3333, 1.0, 0.4418], ["Ga", 0.1667, 0.1667, 0.4418], ["Ga", 0.3333, 0.5, 0.4418], ["Ga", 0.5, 0.8333, 0.4418], ["Ga", 0.5, 0.3333, 0.4418], ["Ga", 0.6667, 0.6667, 0.4418], ["Ga", 0.8333, 1.0, 0.4418], ["Ga", 0.6667, 0.1667, 0.4418], ["Ga", 0.8333, 0.5, 0.4418], ["Ga", 0.0, 0.8333, 0.4418], ["Ga", 1.0, 0.3333, 0.4418], ["N", 0.0, 0.5, 0.4279], ["N", 0.1667, 0.8333, 0.4279], ["N", 0.0, 0.0, 0.4279], ["N", 0.1667, 0.3333, 0.4279], ["N", 0.3333, 0.6667, 0.4279], ["N", 0.3333, 0.1667, 0.4279], ["N", 0.5, 0.5, 0.4279], ["N", 0.6667, 0.8333, 0.4279], ["N", 0.5, 0.0, 0.4279], ["N", 0.6667, 0.3333, 0.4279], ["N", 0.8333, 0.6667, 0.4279], ["N", 0.8333, 0.1667, 0.4279], ["Ga", 0.0, 0.5, 0.3852], ["Ga", 0.1667, 0.8333, 0.3852], ["Ga", 0.0, 0.0, 0.3852], ["Ga", 0.1667, 0.3333, 0.3852], ["Ga", 0.3333, 0.6667, 0.3852], ["Ga", 0.3333, 0.1667, 0.3852], ["Ga", 0.5, 0.5, 0.3852], ["Ga", 0.6667, 0.8333, 0.3852], ["Ga", 0.5, 0.0, 0.3852], ["Ga", 0.6667, 0.3333, 0.3852], ["Ga", 0.8333, 0.6667, 0.3852], ["Ga", 0.8333, 0.1667, 0.3852], ["N", 0.1667, 0.6667, 0.3713], ["N", 0.3333, 1.0, 0.3713], ["N", 0.1667, 0.1667, 0.3713], ["N", 0.3333, 0.5, 0.3713], ["N", 0.5, 0.8333, 0.3713], ["N", 0.5, 0.3333, 0.3713], ["N", 0.6667, 0.6667, 0.3713], ["N", 0.8333, 1.0, 0.3713], ["N", 0.6667, 0.1667, 0.3713], ["N", 0.8333, 0.5, 0.3713], ["N", 0.0, 0.8333, 0.3713], ["N", 1.0, 0.3333, 0.3713], ["H", 0.3333, 1.0, 0.349], ["H", 0.1667, 0.1667, 0.349], ["H", 0.3333, 0.5, 0.349], ["H", 0.5, 0.8333, 0.349], ["H", 0.6667, 0.6667, 0.349], ["H", 0.6667, 0.1667, 0.349], ["H", 0.8333, 0.5, 0.349], ["H", 0.0, 0.8333, 0.349], ["H", 1.0, 0.3333, 0.349], ["Ga", 0.001, 0.501, 0.0014], ["Ga", 0.1706, 0.8299, 0.9982], ["Ga", 0.9996, 0.0002, 0.0016], ["Ga", 0.1715, 0.3337, 0.9998], ["Ga", 0.3317, 0.662, 0.0007], ["Ga", 0.3304, 0.1625, 0.0021], ["Ga", 0.5019, 0.5037, 0.999], ["Ga", 0.6691, 0.8312, 0.0004], ["Ga", 0.5002, 0.0019, 0.9995], ["Ga", 0.6698, 0.3328, 0.0005], ["Ga", 0.8307, 0.6619, 0.0005], ["Ga", 0.8303, 0.1629, 0.9999], ["N", 0.1677, 0.6652, 0.015], ["N", 0.3333, 0.9966, 0.0148], ["N", 0.1656, 0.1665, 0.0154], ["N", 0.3357, 0.4985, 0.0148], ["N", 0.5008, 0.833, 0.0123], ["N", 0.5013, 0.3342, 0.0124], ["N", 0.6673, 0.6659, 0.0148], ["N", 0.832, 0.9988, 0.0149], ["N", 0.6666, 0.1657, 0.0146], ["N", 0.834, 0.4984, 0.0151], ["N", 0.0014, 0.831, 0.0123], ["N", 0.0006, 0.3312, 0.0124], ["Ga", 0.167, 0.6671, 0.0568], ["Ga", 0.3331, 0.9988, 0.0567], ["Ga", 0.1664, 0.1671, 0.0572], ["Ga", 0.3338, 0.4997, 0.0567], ["Ga", 0.5001, 0.8336, 0.0559], ["Ga", 0.5004, 0.3342, 0.056], ["Ga", 0.6666, 0.6665, 0.0568], ["Ga", 0.8329, 0.9999, 0.0569], ["Ga", 0.6664, 0.1664, 0.0567], ["Ga", 0.8333, 0.4999, 0.057], ["Ga", 0.0007, 0.8328, 0.0558], ["Ga", 0.0002, 0.3328, 0.056], ["N", 0.0, 0.5, 0.0706], ["N", 0.1667, 0.8333, 0.0706], ["N", 0.0, 0.0, 0.0706], ["N", 0.1667, 0.3333, 0.0706], ["N", 0.3333, 0.6667, 0.0706], ["N", 0.3333, 0.1667, 0.0706], ["N", 0.5, 0.5, 0.0706], ["N", 0.6667, 0.8333, 0.0706], ["N", 0.5, 0.0, 0.0706], ["N", 0.6667, 0.3333, 0.0706], ["N", 0.8333, 0.6667, 0.0706], ["N", 0.8333, 0.1667, 0.0706], ["Ga", 0.0, 0.5, 0.1132], ["Ga", 0.1667, 0.8333, 0.1132], ["Ga", 0.0, 0.0, 0.1132], ["Ga", 0.1667, 0.3333, 0.1132], ["Ga", 0.3333, 0.6667, 0.1132], ["Ga", 0.3333, 0.1667, 0.1132], ["Ga", 0.5, 0.5, 0.1132], ["Ga", 0.6667, 0.8333, 0.1132], ["Ga", 0.5, 0.0, 0.1132], ["Ga", 0.6667, 0.3333, 0.1132], ["Ga", 0.8333, 0.6667, 0.1132], ["Ga", 0.8333, 0.1667, 0.1132], ["N", 0.1667, 0.6667, 0.1272], ["N", 0.3333, 1.0, 0.1272], ["N", 0.1667, 0.1667, 0.1272], ["N", 0.3333, 0.5, 0.1272], ["N", 0.5, 0.8333, 0.1272], ["N", 0.5, 0.3333, 0.1272], ["N", 0.6667, 0.6667, 0.1272], ["N", 0.8333, 1.0, 0.1272], ["N", 0.6667, 0.1667, 0.1272], ["N", 0.8333, 0.5, 0.1272], ["N", 0.0, 0.8333, 0.1272], ["N", 1.0, 0.3333, 0.1272], ["Ga", 0.1667, 0.6667, 0.1699], ["Ga", 0.3333, 1.0, 0.1699], ["Ga", 0.1667, 0.1667, 0.1699], ["Ga", 0.3333, 0.5, 0.1699], ["Ga", 0.5, 0.8333, 0.1699], ["Ga", 0.5, 0.3333, 0.1699], ["Ga", 0.6667, 0.6667, 0.1699], ["Ga", 0.8333, 1.0, 0.1699], ["Ga", 0.6667, 0.1667, 0.1699], ["Ga", 0.8333, 0.5, 0.1699], ["Ga", 0.0, 0.8333, 0.1699], ["Ga", 1.0, 0.3333, 0.1699], ["N", 0.0, 0.5, 0.1838], ["N", 0.1667, 0.8333, 0.1838], ["N", 0.0, 0.0, 0.1838], ["N", 0.1667, 0.3333, 0.1838], ["N", 0.3333, 0.6667, 0.1838], ["N", 0.3333, 0.1667, 0.1838], ["N", 0.5, 0.5, 0.1838], ["N", 0.6667, 0.8333, 0.1838], ["N", 0.5, 0.0, 0.1838], ["N", 0.6667, 0.3333, 0.1838], ["N", 0.8333, 0.6667, 0.1838], ["N", 0.8333, 0.1667, 0.1838], ["Ga", 0.0, 0.5, 0.2265], ["Ga", 0.1667, 0.8333, 0.2265], ["Ga", 0.0, 0.0, 0.2265], ["Ga", 0.1667, 0.3333, 0.2265], ["Ga", 0.3333, 0.6667, 0.2265], ["Ga", 0.3333, 0.1667, 0.2265], ["Ga", 0.5, 0.5, 0.2265], ["Ga", 0.6667, 0.8333, 0.2265], ["Ga", 0.5, 0.0, 0.2265], ["Ga", 0.6667, 0.3333, 0.2265], ["Ga", 0.8333, 0.6667, 0.2265], ["Ga", 0.8333, 0.1667, 0.2265], ["N", 0.1667, 0.6667, 0.2405], ["N", 0.3333, 1.0, 0.2405], ["N", 0.1667, 0.1667, 0.2405], ["N", 0.3333, 0.5, 0.2405], ["N", 0.5, 0.8333, 0.2405], ["N", 0.5, 0.3333, 0.2405], ["N", 0.6667, 0.6667, 0.2405], ["N", 0.8333, 1.0, 0.2405], ["N", 0.6667, 0.1667, 0.2405], ["N", 0.8333, 0.5, 0.2405], ["N", 0.0, 0.8333, 0.2405], ["N", 1.0, 0.3333, 0.2405], ["H", 0.3333, 1.0, 0.2627], ["H", 0.1667, 0.1667, 0.2627], ["H", 0.3333, 0.5, 0.2627], ["H", 0.5, 0.8333, 0.2627], ["H", 0.6667, 0.6667, 0.2627], ["H", 0.6667, 0.1667, 0.2627], ["H", 0.8333, 0.5, 0.2627], ["H", 0.0, 0.8333, 0.2627], ["H", 1.0, 0.3333, 0.2627], ["N", 0.684, 0.4398, 0.6965], ["Ti", 0.0331, 0.8351, 0.6669], ["N", 0.2025, 0.8166, 0.9576], ["O", 0.273, 0.8042, 0.8422], ["O", 0.5368, 0.9941, 0.6499], ["O", 0.8156, 0.0353, 0.6989], ["N", 0.3191, 0.0898, 0.8619], ["O", 0.1567, 0.5111, 0.6937], ["O", 0.1022, 0.2765, 0.6478], ["O", 0.4153, 0.5579, 0.708], ["O", 0.5267, 0.5301, 0.8233], ["O", 0.1357, 0.2137, 0.8548], ["O", 0.691, 0.6957, 0.7032], ["Ti", 0.8254, 0.9957, 0.938], ["O", 0.5344, 0.785, 0.8642], ["Ti", 0.3633, 0.9469, 0.8678], ["O", 0.9992, 0.3178, 0.8771], ["Ti", 0.2443, 0.4356, 0.7212], ["Ti", 0.8678, 0.7577, 0.8799], ["O", 0.1678, 0.7699, 0.7326], ["O", 0.5113, 0.5428, 0.9591], ["O", 0.2129, 0.0526, 0.9154], ["O", 0.7994, 0.8377, 0.9126], ["O", 0.0927, 0.8811, 0.8226], ["Ti", 0.0196, 0.3379, 0.6754], ["Ti", 0.5978, 0.2584, 0.8528], ["Ti", 0.1584, 0.1441, 0.6749], ["O", 0.2873, 0.1223, 0.9636], ["O", 0.5198, 0.5248, 0.6543], ["O", 0.7898, 0.3358, 0.9123], ["O", 0.6124, 0.5505, 0.7559], ["Ti", 0.8444, 0.5002, 0.9353], ["Ti", 0.1533, 0.4056, 0.8494], ["O", 0.3311, 0.5029, 0.8593], ["O", 0.0086, 0.5775, 0.9105], ["Al", 0.185, 0.636, 0.6657], ["O", 0.189, 0.5265, 0.7506], ["O", 0.529, 0.8422, 0.704], ["Ti", 0.5067, 0.3608, 0.6714], ["O", 0.165, 0.7845, 0.6527], ["Ti", 0.6792, 0.6657, 0.9345], ["O", 0.6764, 0.8334, 0.7519], ["Ti", 0.8828, 0.5417, 0.7741], ["O", 0.6969, 0.0332, 0.9124], ["Ti", 0.6414, 0.9947, 0.6789], ["O", 0.0827, 0.5337, 0.8483], ["O", 0.5008, 0.0368, 0.9597], ["Ti", 0.9751, 0.1195, 0.8753], ["Ti", 0.5812, 0.4479, 0.7991], ["O", 0.5559, 0.2875, 0.8176], ["Ti", 0.1636, 0.1567, 0.9398], ["O", 0.5205, 0.5972, 0.9069], ["Ti", 0.5711, 0.3946, 0.7342], ["O", 0.9606, 0.7316, 0.7004], ["O", 0.4614, 0.2968, 0.768], ["Ti", 0.0761, 0.8819, 0.7303], ["O", 0.8291, 0.2196, 0.654], ["O", 0.4017, 0.8125, 0.7645], ["O", 0.9922, 0.0301, 0.9621], ["O", 0.7923, 0.1285, 0.9601], ["Al", 0.7479, 0.724, 0.7428], ["O", 0.7867, 0.3707, 0.8545], ["O", 0.4194, 0.3074, 0.7079], ["O", 0.0302, 0.493, 0.6499], ["Ti", 0.8344, 0.0134, 0.7366], ["Ti", 0.9421, 0.4525, 0.8762], ["O", 0.6493, 0.8329, 0.6547], ["Ti", 0.5218, 0.6167, 0.8637], ["O", 0.3478, 0.6676, 0.6526], ["O", 0.9923, 0.1205, 0.9154], ["O", 0.3261, 0.8794, 0.9057], ["O", 0.0759, 0.6553, 0.791], ["O", 0.7156, 0.3643, 0.7508], ["Ti", 0.0922, 0.7209, 0.8318], ["O", 0.3043, 0.3159, 0.9142], ["O", 0.2197, 0.1589, 0.8068], ["Ti", 0.3416, 0.4943, 0.9328], ["O", 0.1193, 0.2671, 0.6995], ["Ti", 0.5364, 0.6866, 0.6814], ["N", 0.6062, 0.2939, 0.6494], ["O", 0.7767, 0.5341, 0.8031], ["N", 0.219, 0.3171, 0.754], ["O", 0.3239, 0.2149, 0.6521], ["Ti", 0.7265, 0.2981, 0.6786], ["Al", 0.7891, 0.6254, 0.6862], ["Ti", 0.2701, 0.1888, 0.7698], ["O", 0.8808, 0.6732, 0.7518], ["O", 0.9315, 0.3939, 0.7691], ["O", 0.7946, 0.6198, 0.9612], ["O", 0.9372, 0.1866, 0.754], ["Ti", 0.322, 0.9835, 0.9377], ["O", 0.8128, 0.049, 0.855], ["Ti", 0.8018, 0.2592, 0.7425], ["O", 0.703, 0.8298, 0.9604], ["Ti", 0.086, 0.3514, 0.7729], ["O", 0.6793, 0.0612, 0.7473], ["O", 0.003, 0.5262, 0.9612], ["Ti", 0.2177, 0.7031, 0.7614], ["Ti", 0.3848, 0.2207, 0.8954], ["O", 0.9671, 0.6789, 0.8626], ["O", 0.4949, 0.1656, 0.9164], ["O", 0.9937, 0.9559, 0.868], ["Ti", 0.1585, 0.0515, 0.8402], ["O", 0.0381, 0.9998, 0.6488], ["N", 0.8605, 0.6976, 0.6511], ["Ti", 0.6622, 0.1774, 0.935], ["O", 0.9152, 0.9022, 0.7386], ["O", 0.8885, 0.3306, 0.7066], ["Al", 0.55, 0.8805, 0.7437], ["O", 0.3003, 0.6198, 0.9616], ["O", 0.1962, 0.0125, 0.7559], ["Ti", 0.1686, 0.6444, 0.9381], ["O", 0.7211, 0.6964, 0.8591], ["O", 0.2066, 0.3322, 0.9601], ["O", 0.7057, 0.3334, 0.9607], ["N", 0.5574, 0.0633, 0.8603], ["O", 0.7776, 0.5975, 0.9098], ["O", 0.2392, 0.5488, 0.9129], ["N", 0.1413, 0.9978, 0.6969], ["Ti", 0.648, 0.9719, 0.8732], ["O", 0.1245, 0.3695, 0.8104], ["O", 0.6254, 0.142, 0.6984], ["O", 0.5311, 0.3538, 0.8753]]}, "definitions": "The barrier for holes is the channel's valence edge less the insulator's, and that for electrons is the insulator's conduction edge less the channel's. By our own rule, the glass's valence edge passes over one filled level for every 20 anions, which in oxides usually puts it 0.2 to 0.7 eV under the highest, and with nitrogen can put it further. Its conduction edge passes over up to as many empty levels that are spread over fewer than ten atoms.", "run_times": ["r²SCAN and HSE06 on the channel's crystal (4 atoms): 11 s on 16 vCPUs (Intel Xeon).", "melt, quench and vibrations of the glass with PET-MAD, 6 runs (108 atoms): 2,006 to 2,192 s each on 4 vCPUs (AMD EPYC).", "r²SCAN relaxation of the glass in the DFT code, 6 runs (108 atoms): 226 to 893 s each on 16 vCPUs (AMD EPYC, Intel Xeon).", "levels of the glass in the DFT code, once with HSE06 and twice with dielectric-dependent PBE0, 6 runs (108 atoms): 317 to 508 s each on 16 vCPUs (AMD EPYC).", "melt and quench of the insulator on the channel with PET-MAD, 10 runs (291 atoms): 757 to 1,896 s each on 16 vCPUs (AMD EPYC, Intel Xeon).", "r²SCAN relaxation of the stack in the DFT code, 10 runs (381 atoms): 476 to 1,617 s each on 16 vCPUs (Intel Xeon)."]}